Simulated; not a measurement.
{"formula": "Sr2ScGaS5", "space_group": "Cmc2_1", "property": "point defect", "of": {"defect": "S vacancy", "site": ["S", "4a", 0, 0.2919, 0.0191]}, "method": {"name": "HSE06 supercell at one k-point, with the atoms held where r²SCAN left them after a search in PBEsol, and corrected for its size", "program": "VASP 6.6.1, with our DFT code for the band gap and the permittivities, and pydefect 0.10.1 for the correction", "known_error": "Seven anion vacancies' levels were 0.5 eV from measured ones on average."}, "notes": ["Charges from +2 to 0 were calculated, in a supercell of 54 atoms whose images lie 10.5 Å apart. There, at one mean-value k-point, away from Γ, VASP relaxed seven defect structures with PBEsol, and then, with r²SCAN, the best at each charge that the defect held. A relaxation stops, often at its first step in the second functional, once it is predicted to gain under 4 meV more in the first or 8 meV in the second, and that gain is counted. One that runs out of steps may have up to 50 meV left. The size correction (after Kumagai and Oba) uses a static permittivity of 12.9 to 14.4 by axis. Of three sites it is on the one that is lowest at a charge of +2, by 0.11 and 0.66 eV in PBEsol. Its other charges were started only there, and on another site its levels may differ. Of the five sites that S has, only three were calculated.", "The remaining notes are on the crystal's structure and ground state.", "The gap in r²SCAN is typically 20 to 30% too narrow, by our tests."], "caution": "Some of these results are doubtful; see the notes after them.", "structure": {"cell": {"a": 3.861, "b": 17.436, "c": 12.265}, "sites": [["Sr", "4a", 0, 0.1177, 0], ["Sr", "4a", 0, 0.1299, 0.3634], ["Sc", "4a", 0, 0.2101, 0.6566], ["Ga", "4a", 0, 0.4404, 0.2476], ["S", "4a", 0, 0.0502, 0.6421], ["S", "4a", 0, 0.2919, 0.0191], ["S", "4a", 0, 0.3131, 0.3046], ["S", "4a", 0, 0.3509, 0.678], ["S", "4a", 0, 0.4989, 0.9062]], "relaxed_in": "r²SCAN", "starting_structure": "a calculated one from the Alexandria database"}, "values": {"host_band_gap_eV": 2.93, "stable_charges": [2, 1, 0], "further_charges_may_be_stable": true, "transition_levels": [{"charges": "+2/+1", "above_valence_band_eV": 2.13, "below_conduction_band_eV": 0.8}, {"charges": "+1/0", "above_valence_band_eV": 2.8, "below_conduction_band_eV": 0.13}]}, "ground_state": {"method": "r²SCAN", "program": "our DFT code", "energy_above_hull_meV_per_atom": 13, "magnetic_order": "none"}, "notes_on_the_results": {"notes": ["VASP then ran HSE06 on three of the defect's structures and on the perfect cell, with the atoms held. Those are the states that were stable in r²SCAN or might become so, and the hybrid hasn't tested any other charge. The valence-band top is the perfect cell's highest level, moved by r²SCAN's step from its k-point to the true top, and the gap of 2.9 eV is HSE06's by our DFT code.", "As the Fermi level rises through the gap, the defect's charge seems to go from +2 to +1, then 0. (+2/+1) lies 2.13 eV above the valence-band top and 0.80 eV below the conduction-band bottom. (+1/0) lies 2.80 eV above the valence-band top and 0.13 eV below the conduction-band bottom. No negative state was found to be stable in the gap.", "Counting from the valence-band top, the study from r²SCAN's energies, in the same gap, has (+2/+1) at 2.06 eV; (+1/0) at 2.76 eV.", "At a charge of +2, its 2 nearest Sc (at first 2.56 Å away) move about 0.35 Å outwards, and its 3 nearest Sr (at first 3.04 Å away) move about 0.15 Å outwards. At a charge of +1, with one unpaired electron and 69% of the atoms' spin on two Sc, its 2 nearest Sc (at first 2.56 Å away) move about 0.2 Å outwards, and its 3 nearest Sr (at first 3.04 Å away) move about 0.05 Å outwards. At a charge of 0, its 2 nearest Sc (at first 2.56 Å away) move about 0.1 Å outwards, and its 3 nearest Sr (at first 3.04 Å away) move by under 0.05 Å on average.", "No run was made at a negative charge, since the search stops where PBEsol shows no level of the defect's own for more electrons, so such a state isn't ruled out.", "The study in r²SCAN has these doubts, which the hybrid hasn't tested. A separate search, for the crystal's doping limits, found this defect lower, with a formation energy at the valence-band top of 3.96 eV at a charge of −1 and 6.81 eV at −2, though perhaps on another site. So a stable charge or a level may be missing or wrong here.", "HSE06 often makes so wide a gap too narrow, by a few tenths of an eV or, in the widest, by over 2 eV, so levels may lie further from one edge or both than is given, and one just inside the true gap may be missed."]}, "run_times": {"this_property": ["Our DFT code, r²SCAN single point (18 atoms, 24 k-points): 8 s on 4 vCPUs (AMD EPYC).", "Our DFT code, HSE06 single point (18 atoms, 24 k-points): 2.7 min on 16 vCPUs (Intel Xeon).", "Our DFT code, r²SCAN single point with band energies (18 atoms, 81 k-points, bands at 4 k-points): 87 s on 4 vCPUs (Intel Xeon).", "Our DFT code, r²SCAN DFPT Γ-point phonons, permittivity and Born charges with their ground state (18 atoms, 40 k-points, further k-points of its own for the field's response): 88 s on 16 vCPUs (AMD EPYC).", "pydefect, finite-size charge corrections, 9 runs: 2 s each on 4 vCPUs (Intel Xeon), summing to 18 s.", "Its runs, timed or not, include those on the perfect crystal, and the semilocal search for the defect's structures."]}}